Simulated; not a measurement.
{"formula": "CuGa2O4", "space_group": "I4_1/amd", "property": "orbital make-up of the electronic states", "method": {"name": "r²SCAN+U (U = 3 eV on Cu), with Löwdin's projections of the states", "program": "our DFT code", "known_error": "In our tests on eleven compounds of Cr to Ni, VASP's U, which acts on other orbitals than our DFT code's, gave the d states 1 to 9 points more of the valence edge, in one made the lowest empty state another band's, and moved the d states' centre up by up to 0.4 eV and the anion's p down by up to 0.6 in the five where those were compared, while another choice of orbitals often changes a share by 10 to 60% of itself."}, "notes": ["Our DFT code projects the states on free atoms' orbitals, made orthogonal by Löwdin's method, and our own script averages over energy, so counts and shares are approximate.", "A shell's centre is the mean energy of the middle 80% of its filled states, over all its element's atoms, and its marks are the means around their 10% and 90% points. Its count includes its share of the bonds, so a formally empty shell has one too.", "What a shell has below the lowest energy that is counted, as in the 2s bands of N, O and F, is left out, so its count can be short.", "Energies are from the valence-band top, and states are counted down to −12 eV, or −17 for Ga 4s. A shell may have gaps between its marks, so its centre is a mean and needn't be a level. Weight in a distant band can pull a mark far out, and the centre too.", "The U lowers the filled states of the shell that it acts on and raises the empty ones, so these figures depend on its size.", "The shares of the highest filled and the lowest empty state are means over any states that are degenerate with them. Those within 0.3 eV can differ, since a flatter band nearby can outweigh that state.", "The rest of the states lies in shells that aren't named, such as most elements' outer s, or in no orbital, as between the atoms. Most metals' empty p shells aren't projected on, so their neighbours' counts and shares take in part of that weight.", "The remaining notes are on the crystal's structure and ground state.", "In our tests on ten oxides and oxychlorides of divalent Cu, the gap in r²SCAN with a U missed measured ones by 0.4 eV on average, and was from 1.0 too narrow to 0.4 too wide.", "r²SCAN+U can choose the wrong magnetic order, or give one to a crystal that really has none.", "With a U, an order of the d orbitals can distort a crystal far more than it really does."], "caution": "The crystal's structure or ground state is in some doubt; see the notes after the results.", "structure": {"origin_choice": 2, "cell": {"a": 6.036, "c": 7.85}, "sites": [["Cu", "4a", 0, 0.75, 0.125], ["Ga", "8d", 0, 0, 0.5], ["O", "16h", 0, 0.0335, 0.2494]], "relaxed_in": "r²SCAN+U (U = 3 eV on Cu)", "starting_structure": "a calculated one from the Alexandria database"}, "values": {"filled_shells": {"Cu 3d": {"electrons_per_atom": 9.1, "centre_eV": -3.36, "lower_mark_eV": -5.5, "upper_mark_eV": -1.0}, "Ga 4s": {"electrons_per_atom": 0.5, "centre_eV": -5.72, "lower_mark_eV": -6.4, "upper_mark_eV": -3.1}, "Ga 4p": {"electrons_per_atom": 0.7, "centre_eV": -3.71, "lower_mark_eV": -5.6, "upper_mark_eV": -1.6}, "O 2p": {"electrons_per_atom": 5.0, "centre_eV": -2.76, "lower_mark_eV": -5.9, "upper_mark_eV": -0.6}}, "shares_within_0.3_eV_of_the_valence_band_top_percent": {"O 2p": 74, "Cu 3d": 23, "the rest": 3}, "shares_within_0.3_eV_of_the_conduction_band_bottom_percent": {"Cu 3d": 73, "O 2p": 22, "Ga 4p": 1, "the rest": 4}, "shares_of_the_highest_filled_state_percent": {"O 2p": 74, "Cu 3d": 24, "the rest": 2}, "shares_of_the_lowest_empty_state_percent": {"Cu 3d": 76, "O 2p": 16, "Ga 4p": 1, "the rest": 6}}, "ground_state": {"method": "r²SCAN+U", "program": "our DFT code", "energy_above_hull_meV_per_atom": 51, "magnetic_order": "antiferromagnetic"}, "notes_on_the_results": {"notes": ["The remaining notes are on the crystal's structure and ground state.", "The crystal's relaxation began in space group Fd-3m with 14 atoms in the primitive cell, and didn't keep that symmetry.", "Another structure of this formula, one from the Materials Project in space group Imma, lies 35 meV per atom below the crystal.", "The electrons with a U may settle in several states, and this is the lowest that a search found in this cell."]}, "run_times": {"this_property": ["Our DFT code, r²SCAN+U single point with density of states (28 atoms, 4×4×4 k-mesh, 567-point k-mesh for the density of states, spin-polarised): 73 s on 16 vCPUs (AMD EPYC)."]}}